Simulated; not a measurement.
{"material": "amorphous SiO₂/largely crystalline HfO₂ with an oxide layer of Tl, at 3.6×10¹⁴ cations/cm²", "family": "thinner and thicker dipole layers between amorphous silica and largely crystalline hafnia", "design": {"dopant": "Tl", "codopant": null, "share": 50, "cations": 4}, "added_cations_1e14_per_cm2": {"Tl": 3.63}, "method": "Learned potentials made this structure. NEP89 quenched the two films, and PET-MAD relaxed them, and then, with every mass set to 25 u, melted the middle of the stack at 5000 K, held it at 3200 K for 4.5 ps, cooled it to 1400 K in 9 ps and then to 100 K, and relaxed it. r²SCAN at 500 eV (PAW, Γ point, dipole correction) then relaxed it for up to 12 steps, towards 0.12 eV/Å. Atoms tagged 0 stayed where the potentials put them, and those tagged 2 moved as one body. The undoped stacks' and crystalline oxides' values were calculated beforehand in the DFT code, with the same PAW files. A threshold shift is the vacuum step of a blank, which is the same stack with a layer of HfO₂, less this stack's. The blank's layer has as many cations as this one. What HSE06 adds to the blank is taken from a blank with eight. No cell was tested for whether bonds still join the silica to the hafnia.", "check_against_measurements": "At this dose the method failed its check. With La, Al and Y, mean shifts from the blank were 0.165 V off, where predicting no shift gives 0.166, though the three came out in the measured order. From the stack with no layer, which wasn't the check's zero, they were 0.05 V off. The measured values were interpolated or scaled from other doses, and the other elements and quantities are unchecked at this one. No measured shift was compared for Tl.", "limits": "There is no silicon channel, gate metal or fixed charge, and the layer was put at the interface by hand. The potentials have no explicit long-range electrostatics. PET-MAD's energies favour large dipoles more than r²SCAN's do, so it probably exaggerates differences between layers. The slab's free faces can set its gap. The melt's height is fixed by an assumed volume for each oxide, which the added thickness mostly repeats.", "note": "This is one small glass. Its step scatters from glass to glass by 0.6 to 1.2 V, depending on the layer, so only the mean of many is a prediction. A state's shares are as the DFT code divides it among the atoms, and another division would give other shares.", "zero_of_the_shifts": "The blank only adds HfO₂ to HfO₂, which should shift nothing, yet its vacuum step lies 0.21 ± 0.05 V from that of the stack with no layer, for an unknown cause. So the zero of these shifts is unsure by about that much, and those from the blank were mostly more negative than the measured ones.", "threshold_shift_of_all_cells_V": {"mean": -0.675, "standard_error": 0.078, "cells": 127, "mean_from_the_stack_with_no_layer": -0.463}, "r2SCAN": {"vacuum_step_hafnia_less_silica_eV": -0.206, "slab_gap_eV": 3.506, "highest_filled_state_shares": {"O": 0.84, "Si": 0.01, "Hf": 0.03, "Tl": 0.12}, "lowest_empty_state_shares": {"O": 0.46, "Si": 0.03, "Hf": 0.15, "Tl": 0.36}, "threshold_shift_V": -0.486, "largest_force_left_eV_per_angstrom": 0.084, "dopants": {"Tl": {"effective_coordination_number": 3.33, "oxygen_bond_angstrom": 2.64, "share_of_its_oxygens_on_Si": 0.44, "share_of_its_oxygens_on_Hf": 0.62}}, "Si_O_Si_bridges": 46, "oxygens_on_one_Si": 4, "O_O_bonds": 0}, "structure_from_the_learned_potentials": {"cell_angstrom": [10.5, 10.5, 28.0], "elements": "O Si O O Si O O O O O O O Si Si O O Si Si O O Si O O O O O O Si Si O Si Si O Si Si Si O Si O O O Si Si O O O O O Si Si O O Si Si O O O O O O Si O O O O Si O O O O Si O O O O Hf O O Hf O O O O O O O Hf O O O O O O Hf O O O O Hf O O O Hf Hf O O Hf Hf O O O O O O O O Hf O Hf O Hf Hf O Hf O Hf O Hf O Hf Hf O Hf O O Hf O Hf Hf O O Hf O Hf Tl Tl Tl O O Tl", "tags": "111010100010011100000100100111111011000101011111000100100001010010110010122222112211112221212122112212111122211111121222122221212111212122211211111111", "positions_angstrom": [[1.614, 5.898, 9.908], [3.728, 7.409, 14.023], [0.625, 3.713, 12.431], [10.174, 3.996, 5.373], [5.91, 1.912, 11.874], [6.128, 1.006, 5.851], [5.666, 1.829, 10.278], [4.032, 7.667, 8.474], [0.287, 7.834, 7.689], [8.171, 8.088, 8.038], [5.121, 0.582, 12.514], [9.475, 1.37, 5.764], [5.433, 10.312, 6.745], [2.707, 4.608, 9.614], [10.13, 8.149, 9.908], [9.183, 9.882, 11.953], [9.619, 8.668, 8.438], [2.504, 10.096, 7.006], [2.319, 4.42, 5.751], [2.261, 8.677, 6.204], [0.765, 8.012, 6.144], [6.962, 7.145, 10.079], [1.303, 0.606, 6.634], [10.314, 9.224, 5.533], [8.368, 7.339, 12.386], [5.412, 8.695, 6.427], [7.575, 3.194, 5.675], [0.974, 7.317, 10.511], [4.866, 9.51, 12.036], [3.957, 4.9, 10.675], [6.924, 7.251, 11.672], [8.75, 0.87, 11.258], [9.972, 4.1, 10.003], [4.936, 7.294, 7.17], [4.776, 4.982, 12.08], [0.427, 3.189, 10.965], [6.409, 2.52, 7.977], [6.594, 1.3, 9.038], [6.242, 6.45, 7.617], [10.128, 1.711, 11.07], [8.523, 5.543, 8.597], [9.647, 8.359, 12.598], [10.264, 0.127, 6.418], [7.983, 0.807, 9.792], [1.871, 3.276, 10.077], [3.82, 8.698, 12.971], [6.145, 5.879, 12.093], [6.244, 8.653, 12.137], [9.132, 2.937, 6.081], [0.816, 5.0, 6.005], [6.099, 10.469, 8.228], [2.305, 8.211, 10.511], [6.217, 2.586, 6.352], [9.75, 4.507, 8.47], [9.94, 8.467, 14.198], [9.269, 3.171, 7.685], [0.504, 5.069, 7.603], [4.152, 6.164, 6.293], [0.719, 6.55, 5.441], [4.452, 9.51, 10.467], [3.755, 4.588, 6.524], [3.859, 5.882, 13.175], [2.544, 9.824, 8.599], [3.454, 4.271, 8.088], [2.265, 7.542, 14.747], [7.463, 6.754, 8.61], [5.295, 3.387, 12.415], [7.533, 1.632, 12.171], [3.888, 0.28, 6.604], [4.923, 3.544, 6.025], [3.385, 8.781, 9.488], [9.679, 10.195, 7.88], [1.501, 4.277, 18.673], [2.807, 2.429, 20.607], [0.081, 2.421, 20.802], [4.211, 7.671, 21.097], [2.839, 0.672, 22.558], [8.091, 0.673, 22.559], [10.45, 4.204, 17.317], [3.88, 7.71, 18.889], [0.075, 5.918, 20.806], [8.085, 4.172, 22.573], [1.503, 8.076, 17.855], [6.733, 4.177, 18.773], [3.936, 2.388, 16.919], [4.02, 9.557, 16.99], [9.458, 4.168, 21.098], [2.835, 4.17, 22.568], [0.4, 0.666, 22.617], [1.239, 10.118, 16.0], [2.798, 5.915, 20.61], [6.321, 5.833, 16.866], [8.048, 5.915, 20.612], [7.86, 5.958, 18.43], [8.058, 2.431, 20.612], [0.082, 9.416, 20.798], [6.778, 0.645, 18.78], [6.664, 7.676, 18.518], [1.549, 2.42, 22.19], [8.088, 7.669, 22.563], [0.949, 5.947, 16.789], [5.646, 7.675, 22.627], [5.171, 7.641, 17.101], [10.481, 0.763, 17.266], [3.843, 5.836, 17.073], [9.277, 4.14, 18.975], [4.211, 4.172, 21.097], [6.8, 2.424, 22.194], [5.328, 9.42, 20.806], [6.411, 2.432, 16.943], [9.199, 2.383, 16.951], [8.91, 5.444, 16.787], [9.126, 7.612, 18.967], [4.028, 4.012, 18.99], [6.526, 9.514, 16.834], [0.396, 7.669, 22.622], [5.229, 4.149, 17.427], [5.651, 0.672, 22.62], [9.463, 7.667, 21.094], [5.644, 4.172, 22.626], [8.0, 9.303, 18.426], [4.217, 0.674, 21.094], [2.836, 7.668, 22.565], [6.795, 5.921, 22.198], [5.332, 2.424, 20.805], [7.85, 2.42, 18.492], [5.324, 5.923, 20.811], [2.729, 9.507, 18.509], [2.805, 9.419, 20.609], [2.352, 6.138, 18.312], [0.705, 8.216, 15.877], [1.181, 2.507, 16.844], [1.548, 9.416, 22.19], [9.269, 0.66, 18.937], [8.057, 9.419, 20.61], [2.585, 2.493, 18.448], [0.394, 4.167, 22.624], [9.468, 0.668, 21.092], [6.798, 9.42, 22.192], [4.024, 0.748, 18.974], [0.428, 7.458, 12.051], [1.544, 5.916, 22.194], [9.41, 9.473, 16.89], [5.344, 0.682, 17.413], [2.591, 1.299, 14.739], [1.648, 4.619, 14.246], [7.778, 10.07, 14.757], [1.491, 0.656, 18.61], [4.952, 7.527, 15.052], [7.696, 5.162, 14.75]]}, "structure_after_r2SCAN": {"cell_angstrom": [10.5, 10.5, 28.0], "elements": "O Si O O Si O O O O O O O Si Si O O Si Si O O Si O O O O O O Si Si O Si Si O Si Si Si O Si O O O Si Si O O O O O Si Si O O Si Si O O O O O O Si O O O O Si O O O O Si O O O O Hf O O Hf O O O O O O O Hf O O O O O O Hf O O O O Hf O O O Hf Hf O O Hf Hf O O O O O O O O Hf O Hf O Hf Hf O Hf O Hf O Hf O Hf Hf O Hf O O Hf O Hf Hf O O Hf O Hf Tl Tl Tl O O Tl", "tags": "111010100010011100000100100111111011000101011111000100100001010010110010122222112211112221212122112212111122211111121222122221212111212122211211111111", "positions_angstrom": [[1.653, 5.859, 9.872], [3.682, 7.277, 13.814], [0.597, 3.738, 12.435], [10.174, 3.996, 5.373], [5.916, 1.845, 11.862], [6.128, 1.006, 5.851], [5.655, 1.782, 10.271], [4.032, 7.667, 8.474], [0.287, 7.834, 7.689], [8.171, 8.088, 8.038], [5.14, 0.514, 12.502], [9.475, 1.37, 5.764], [5.433, 10.312, 6.745], [2.715, 4.561, 9.595], [10.143, 8.127, 9.89], [9.197, 9.83, 11.851], [9.619, 8.668, 8.438], [2.504, 10.096, 7.006], [2.319, 4.42, 5.751], [2.261, 8.677, 6.204], [0.765, 8.012, 6.144], [6.918, 7.145, 10.054], [1.303, 0.606, 6.634], [10.314, 9.224, 5.533], [8.376, 7.271, 12.303], [5.412, 8.695, 6.427], [7.575, 3.194, 5.675], [0.992, 7.265, 10.468], [4.863, 9.452, 12.004], [4.029, 4.784, 10.564], [6.913, 7.191, 11.651], [8.765, 0.837, 11.216], [9.973, 4.102, 9.999], [4.936, 7.294, 7.17], [4.806, 4.898, 11.978], [0.418, 3.192, 10.976], [6.409, 2.52, 7.977], [6.594, 1.3, 9.038], [6.242, 6.45, 7.617], [10.125, 1.708, 11.059], [8.523, 5.543, 8.597], [9.66, 8.282, 12.497], [10.264, 0.127, 6.418], [7.999, 0.82, 9.749], [1.86, 3.25, 10.083], [3.748, 8.66, 12.868], [6.175, 5.785, 12.027], [6.219, 8.575, 12.128], [9.132, 2.937, 6.081], [0.816, 5.0, 6.005], [6.099, 10.469, 8.228], [2.302, 8.183, 10.481], [6.217, 2.586, 6.352], [9.75, 4.507, 8.47], [9.978, 8.4, 14.073], [9.269, 3.171, 7.685], [0.504, 5.069, 7.603], [4.152, 6.164, 6.293], [0.719, 6.55, 5.441], [4.467, 9.499, 10.434], [3.755, 4.588, 6.524], [3.804, 5.807, 12.936], [2.544, 9.824, 8.599], [3.454, 4.271, 8.088], [2.243, 7.318, 14.551], [7.463, 6.754, 8.61], [5.3, 3.317, 12.387], [7.54, 1.581, 12.127], [3.888, 0.28, 6.604], [4.923, 3.544, 6.025], [3.384, 8.776, 9.48], [9.679, 10.195, 7.88], [1.47, 3.94, 18.246], [2.792, 2.121, 20.162], [0.066, 2.113, 20.357], [4.196, 7.362, 20.652], [2.824, 0.364, 22.113], [8.076, 0.364, 22.114], [10.452, 3.867, 16.899], [3.887, 7.404, 18.449], [0.06, 5.609, 20.362], [8.07, 3.863, 22.128], [1.457, 7.601, 17.696], [6.707, 3.86, 18.339], [3.952, 2.065, 16.496], [4.064, 9.236, 16.575], [9.443, 3.86, 20.653], [2.82, 3.861, 22.123], [0.386, 0.358, 22.172], [1.44, 9.611, 16.1], [2.784, 5.607, 20.165], [6.356, 5.508, 16.424], [8.034, 5.607, 20.167], [7.865, 5.64, 17.986], [8.043, 2.123, 20.167], [0.067, 9.107, 20.354], [6.746, 0.359, 18.376], [6.666, 7.35, 18.122], [1.534, 2.112, 21.745], [8.073, 7.36, 22.118], [0.999, 5.615, 16.324], [5.632, 7.367, 22.182], [5.184, 7.33, 16.728], [10.51, 0.438, 16.969], [3.87, 5.534, 16.63], [9.251, 3.836, 18.523], [4.196, 3.864, 20.652], [6.785, 2.115, 21.75], [5.313, 9.112, 20.361], [6.433, 2.118, 16.485], [9.214, 2.068, 16.534], [8.971, 5.166, 16.349], [9.118, 7.283, 18.512], [3.986, 3.759, 18.527], [6.575, 9.216, 16.438], [0.382, 7.361, 22.177], [5.238, 3.848, 16.977], [5.636, 0.364, 22.175], [9.448, 7.358, 20.65], [5.629, 3.863, 22.181], [7.978, 8.981, 18.026], [4.202, 0.365, 20.649], [2.821, 7.36, 22.12], [6.78, 5.612, 21.753], [5.317, 2.116, 20.36], [7.832, 2.116, 18.055], [5.31, 5.615, 20.366], [2.652, 9.205, 18.005], [2.791, 9.111, 20.164], [2.426, 5.765, 17.954], [0.65, 7.752, 15.742], [1.197, 2.138, 16.439], [1.533, 9.108, 21.745], [9.225, 0.377, 18.521], [8.043, 9.111, 20.165], [2.596, 2.17, 18.034], [0.379, 3.859, 22.179], [9.453, 0.36, 20.647], [6.783, 9.112, 21.747], [3.991, 0.428, 18.521], [0.426, 7.344, 11.984], [1.529, 5.607, 21.749], [9.46, 9.153, 16.576], [5.346, 0.37, 17.0], [2.619, 0.671, 14.49], [2.101, 4.14, 14.183], [7.937, 10.153, 14.595], [1.455, 0.398, 18.352], [4.993, 7.32, 14.714], [7.815, 4.607, 14.34]]}, "run_times": ["melt and quench of 2 cells with the learned potential PET-MAD, 64 runs (150 atoms): 1,851 to 4,333 s each on 4 vCPUs (AMD EPYC, Intel Xeon).", "r²SCAN relaxation, 127 runs (150 atoms): 107 to 1,980 s each on 16 vCPUs (AMD EPYC, Intel Xeon).", "HSE06 single point, 4 runs (150 atoms): 478 to 861 s each on 16 vCPUs (AMD EPYC, Intel Xeon)."]}